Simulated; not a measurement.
{"formula": "LaAs2", "space_group": "Cc", "property": "relaxed structure and formation energy", "method": {"name": "r²SCAN", "program": "dft", "known_error": "On compounds other than oxides and halides in our tests, it missed measured formation enthalpies by 0.06 eV per atom and volumes by 1.6% on average. Its competing phases and elements may have used any of our builds. Put on one zero, their energies agreed within 0.13 meV per atom in nine of ten, but about one magnetic run in fifty ended in another state."}, "notes": ["A learned potential took the relaxation's first steps, and DFT finished it. No distortion of lower symmetry was looked for, except any that an order of spins or orbitals brings, so the crystal may be unstable against one.", "The hull is built from a list of measured and predicted phases of these elements, in the same method. Most of those were relaxed by a learned potential and then loosely by DFT, which in a few left the potential's cell as it was.", "A label such as La1 counts that element's sites, in the structure's order."], "values": {"formation_energy_eV_per_atom": -1.236, "energy_above_hull_meV_per_atom": 0, "cohesive_energy_eV_per_atom": 4.46, "band_gap_eV": 0.8, "gap_is_direct": false, "least_direct_gap_eV": 1.08, "density_g_per_cm3": 6.25, "volume_Å3_per_atom": 25.57, "magnetic_order": "none", "dimensions_of_bonding": 3, "is_polar": true, "nearest_neighbours_Å": {"As–As": 2.45, "La–As": 3.06}, "neighbours": {"La1 and La4": "9 As at 3.06 to 3.35 Å [more As from 3.83 Å]", "La2 and La3": "9 As at 3.07 to 3.30 Å [more As from 3.78 Å]", "As1, As2, As6 and As7": "1 As at 2.45 to 2.49 Å and 5 La at 3.07 to 3.26 Å", "As3, As4, As5 and As8": "2 As at 2.45 to 2.56 Å (100 to 109° apart) and 4 La at 3.06 to 3.35 Å"}, "lowest_mixture_of_other_formulas": [{"formula": "LaAs", "space_group": "Fm-3m", "share_of_atoms": 0.667, "formation_energy_eV_per_atom": -1.838, "structure_is_from": "the Materials Project"}, {"formula": "As", "share_of_atoms": 0.333}], "energy_above_that_mixture_meV_per_atom": -11}, "measured": ["Measured at 295 K: a = 12.864 Å, b = 14.422 Å, c = 9.083 Å and β = 134.83° (Wang and Mar, Acta Crystallographica C, 2000; COD 2010610). The relaxed volume is 2.7% larger. In the measured cell, the relaxed fractional coordinates put every atom within 0.06 Å of its measured place.", "Measured on LaAs2 (high-temperature LaAs2 type (above 750 C), C2/c): density 6.389 g/cm³ (B2/b setting, gamma = 135.16 deg, X-ray diffraction).", "Measured: volume 24.90 Å³/atom (295 K, diffraction)."], "structure": {"cell": {"a": 12.981, "b": 14.556, "c": 9.155, "beta": 134.81}, "sites": [["La", "4a", 0, 0.0405, 0], ["La", "4a", 0.1048, 0.4584, 0.304], ["La", "4a", 0.1833, 0.2218, 0.6023], ["La", "4a", 0.3898, 0.1973, 0.2067], ["As", "4a", 0.0803, 0.1286, 0.7864], ["As", "4a", 0.2029, 0.3772, 0.0967], ["As", "4a", 0.2926, 0.1274, 0.4276], ["As", "4a", 0.3136, 0.0256, 0.6752], ["As", "4a", 0.3201, 0.3735, 0.9687], ["As", "4a", 0.3947, 0.3725, 0.6937], ["As", "4a", 0.479, 0.1188, 0.9879], ["As", "4a", 0.4858, 0.2477, 0.6289]], "relaxed_in": "r²SCAN", "before_relaxation": {"source": "a measured one from the Crystallography Open Database", "space_group": "Cc", "cell": {"a": 12.864, "b": 14.422, "c": 9.083, "beta": 134.83}, "sites": [["La", "4a", 0, 0.0406, 0], ["La", "4a", 0.1048, 0.4579, 0.3046], ["La", "4a", 0.1844, 0.2209, 0.6036], ["La", "4a", 0.3904, 0.1977, 0.2068], ["As", "4a", 0.0816, 0.1278, 0.7869], ["As", "4a", 0.2026, 0.3756, 0.0978], ["As", "4a", 0.2911, 0.1273, 0.4232], ["As", "4a", 0.3118, 0.0234, 0.6726], ["As", "4a", 0.3181, 0.3742, 0.9629], ["As", "4a", 0.3957, 0.3724, 0.6964], ["As", "4a", 0.4808, 0.1182, 0.9893], ["As", "4a", 0.4919, 0.2488, 0.6322]]}}, "notes_on_the_results": {"notes": ["Through its 9 As, each La shares faces with 5 La, edges with 5 La, and corners with 7 La.", "The formation energy is relative to double hcp La and black As (not its usual form).", "Another structure of this formula, one from the Materials Project in space group P2_1/c, lies 1 meV per atom below the crystal, which counts as a tie, and has nearly the same volume.", "The relaxed crystal is itself among the listed phases, one from the Materials Project, and the Materials Project or the COD lists a sample in its space group.", "No moments survive from a start with parallel spins.", "The band gap is indirect, from Γ to the zone-boundary point k = (0, 1, 0). The least direct gap lies at the zone-boundary point k = (0, 1, 0). Here k is in the reciprocal axes of the conventional cell.", "At its size, the gap in r²SCAN is typically 20 to 40% too narrow, by our tests, and can be under half the real one."]}, "run_times": {"relaxation_and_ground_state": ["The learned potential PET-MAD, first guess at the structure, which DFT may not use (24 atoms): 11 s on 4 vCPUs (Intel Xeon).", "r²SCAN single point (24 atoms, 16 k-points, spin-polarised): 48 s on 4 vCPUs (AMD EPYC).", "r²SCAN single point, 2 runs (24 atoms, 4×4×4 k-mesh): 17 to 27 s each on 16 vCPUs (AMD EPYC).", "r²SCAN relaxation (24 atoms, 36 k-points, 6 steps): 26 s on 16 vCPUs (AMD EPYC).", "r²SCAN single point with band energies, 2 runs (24 atoms, 48 k-points): 32 s (bands at 10 k-points) and 81 s (bands at 83 k-points) on 16 vCPUs (AMD EPYC).", "Together these used 53 vCPU-minutes."]}}